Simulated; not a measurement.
{"formula": "HfSn2", "space_group": "P6_222", "property": "shifts of the vibrations at Γ with pressure", "method": {"name": "harmonic modes at Γ, from force constants by perturbation theory in r²SCAN, in cells with 2% less and more volume, with the shape and atoms relaxed", "program": "The DFT code, with our own scripts for the modes and their slopes", "known_error": "In our only test on a metal, Sb, the slope was nearly twice the measured one, while in 14 insulators without moments, half of 62 measured slopes, all under 10 cm⁻¹ per GPa, were met within 0.4."}, "notes": ["A Grüneisen parameter is −d ln ν/d ln V, and a slope is that times the frequency over the bulk modulus, both at zero pressure and 0 K.", "In our tests, two codes' Grüneisen parameters differed by up to 0.15 for lines above 170 cm⁻¹, and mostly by up to 0.4 for those from 90 to 150, and none under 90 was compared. For a line near 90 cm⁻¹ that pressure softens fast, they were −5.9 and −4.4.", "In our tests on 20 non-magnetic metals in r²SCAN, 1.5 times the k-points along each axis changed the highest line's Grüneisen parameter by 3% or less in 18, and by 10 and 14% in the other two.", "The k-points can move a metal's low modes far: in our tests a denser mesh raised one by half in one metal, and made a large imaginary one real in another.", "The values leave out spin–orbit coupling."], "caution": "Some of these results are doubtful; see the notes after them.", "structure": {"cell": {"a": 5.505, "c": 7.637}, "sites": [["Hf", "3c", 0.5, 0, 0], ["Sn", "6i", 0.1673, 0.3346, 0]], "relaxed_in": "r²SCAN", "starting_structure": "a calculated one from the Materials Project"}, "values": {"highest_mode_slope_cm-1_per_GPa": 2.8, "highest_mode_gruneisen_parameter": 1.66, "least_gruneisen_parameter_of_modes_from_50_cm-1": 1.4, "modes": [{"frequency_cm-1": 53, "symmetry": "B2", "allowed_in": "neither Raman nor infrared", "gruneisen_parameter": 1.4, "slope_cm-1_per_GPa": 0.7, "kinetic_energy_and_motion": "Hf 58%, Sn 42%"}, {"frequency_cm-1": 80, "symmetry": "E1", "allowed_in": "Raman and infrared", "gruneisen_parameter": 1.7, "slope_cm-1_per_GPa": 1.3, "kinetic_energy_and_motion": "Sn 60%, Hf 40%"}, {"frequency_cm-1": 95, "symmetry": "E2", "allowed_in": "Raman", "gruneisen_parameter": 2.0, "slope_cm-1_per_GPa": 1.9, "kinetic_energy_and_motion": "Hf 60%, Sn 40%"}, {"frequency_cm-1": 99, "symmetry": "E1", "allowed_in": "Raman and infrared", "gruneisen_parameter": 1.8, "slope_cm-1_per_GPa": 1.8, "kinetic_energy_and_motion": "Sn 71%, Hf 29%"}, {"frequency_cm-1": 101, "symmetry": "B1", "allowed_in": "neither Raman nor infrared", "gruneisen_parameter": 2.3, "slope_cm-1_per_GPa": 2.3, "kinetic_energy_and_motion": "Sn 90%"}, {"frequency_cm-1": 104, "symmetry": "A2", "allowed_in": "infrared", "gruneisen_parameter": 2.1, "slope_cm-1_per_GPa": 2.2, "kinetic_energy_and_motion": "Sn 79%, Hf 21%"}, {"frequency_cm-1": 105, "symmetry": "B1", "allowed_in": "neither Raman nor infrared", "gruneisen_parameter": 1.6, "slope_cm-1_per_GPa": 1.7, "kinetic_energy_and_motion": "Hf 74%, Sn 26%"}, {"frequency_cm-1": 114, "symmetry": "B2", "allowed_in": "neither Raman nor infrared", "gruneisen_parameter": 2.5, "slope_cm-1_per_GPa": 2.9, "kinetic_energy_and_motion": "Sn 58%, Hf 42%"}, {"frequency_cm-1": 122, "symmetry": "E2", "allowed_in": "Raman", "gruneisen_parameter": 2.3, "slope_cm-1_per_GPa": 2.8, "kinetic_energy_and_motion": "Sn 74%, Hf 26%"}, {"frequency_cm-1": 123, "symmetry": "E1", "allowed_in": "Raman and infrared", "gruneisen_parameter": 2.3, "slope_cm-1_per_GPa": 2.8, "kinetic_energy_and_motion": "Hf 58%, Sn 42%"}, {"frequency_cm-1": 147, "symmetry": "A1", "allowed_in": "Raman", "gruneisen_parameter": 2.0, "slope_cm-1_per_GPa": 2.9, "kinetic_energy_and_motion": "Sn 100%"}, {"frequency_cm-1": 148, "symmetry": "E1", "allowed_in": "Raman and infrared", "gruneisen_parameter": 1.8, "slope_cm-1_per_GPa": 2.6, "kinetic_energy_and_motion": "Sn 70%, Hf 30%"}, {"frequency_cm-1": 161, "symmetry": "E2", "allowed_in": "Raman", "gruneisen_parameter": 1.7, "slope_cm-1_per_GPa": 2.7, "kinetic_energy_and_motion": "Sn 91%"}, {"frequency_cm-1": 166, "symmetry": "B1", "allowed_in": "neither Raman nor infrared", "gruneisen_parameter": 1.8, "slope_cm-1_per_GPa": 3.0, "kinetic_energy_and_motion": "Sn 84%, Hf 16%"}, {"frequency_cm-1": 170, "symmetry": "A2", "allowed_in": "infrared", "gruneisen_parameter": 1.8, "slope_cm-1_per_GPa": 3.0, "kinetic_energy_and_motion": "Sn 64%, Hf 36%"}, {"frequency_cm-1": 172, "symmetry": "E2", "allowed_in": "Raman", "gruneisen_parameter": 1.66, "slope_cm-1_per_GPa": 2.8, "kinetic_energy_and_motion": "Sn 95%"}], "bulk_modulus_GPa": 101, "percent_change_of_axes_for_1_percent_of_volume": {"a": 0.37, "c": 0.27}}, "ground_state": {"method": "r²SCAN", "program": "dft", "energy_above_hull_meV_per_atom": 0, "magnetic_order": "none"}, "notes_on_the_results": {"notes": ["If it's really a metal, free electrons largely hide the infrared lines.", "A separate calculation of its harmonic spectrum, by frozen waves, found no imaginary mode at its own wavevectors."]}, "run_times": {"this_property": ["r²SCAN relaxation in a fixed cell, 5 runs (9 atoms, 567 k-points): from 11 s (1 step) to 15 s (2 steps) on 16 vCPUs, summing to 65 s.", "r²SCAN DFPT Γ-point phonons with their ground state, 3 runs (9 atoms, 567 k-points): 10 to 16 min each on 16 vCPUs (AMD EPYC), summing to 39 min.", "Together these used 11 vCPU-hours."]}}